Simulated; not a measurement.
{"formula": "TaRhTe4", "space_group": "Pmn2_1", "property": "electric field gradients and quadrupole couplings", "method": {"name": "r²SCAN+rVV10", "program": "dft", "known_error": "In our tests on 74 crystals, 83 quadrupole couplings of various elements lay typically 10% from the measured ones, and within 25% four times in five, though small ones can be far off."}, "notes": ["The gradients are for atoms at rest. Vzz is the tensor's principal value of largest size. A coupling is the size of eQVzz/h, for the isotope's tabulated quadrupole moment Q (Stone, IAEA, INDC(NDS)-0833, 2021). A site's number counts its element's sites in the structure's order.", "Spin–orbit coupling is left out, which can move the gradients at and beside Ta and Te. In our tests it moved some heavy elements' by next to nothing, and Bi's in Bi₂Se₃ by over half."], "caution": "Some of these results are doubtful; see the notes after them.", "values": {"sites": {"Rh1": {"Vzz_1e21_V_per_m2": 2.89, "asymmetry": 0.1}, "Rh2": {"Vzz_1e21_V_per_m2": 3.67, "asymmetry": 0.22}, "Ta1": {"Vzz_1e21_V_per_m2": -17.2, "asymmetry": 0.64, "Vzz_axis": "at 28° to its shortest bond (to Te)", "isotope": "181Ta", "quadrupole_coupling_size_MHz": 1317, "highest_NQR_line_MHz": 270}, "Ta2": {"Vzz_1e21_V_per_m2": -17.4, "asymmetry": 0.72, "Vzz_axis": "at 28° to its shortest bond (to Te)", "isotope": "181Ta", "quadrupole_coupling_size_MHz": 1336, "highest_NQR_line_MHz": 270}, "Te1": {"Vzz_1e21_V_per_m2": -12.3, "asymmetry": 0.42}, "Te2": {"Vzz_1e21_V_per_m2": 25.1, "asymmetry": 0.54}, "Te3": {"Vzz_1e21_V_per_m2": -10.7, "asymmetry": 0.87}, "Te4": {"Vzz_1e21_V_per_m2": 24.8, "asymmetry": 0.47}, "Te5": {"Vzz_1e21_V_per_m2": -12.7, "asymmetry": 0.73}, "Te6": {"Vzz_1e21_V_per_m2": -31.4, "asymmetry": 0.06}, "Te7": {"Vzz_1e21_V_per_m2": -13.0, "asymmetry": 0.54}, "Te8": {"Vzz_1e21_V_per_m2": -30.5, "asymmetry": 0.07}}}, "structure": {"cell": {"a": 3.778, "b": 12.67, "c": 13.324}, "sites": [["Rh", "2a", 0, 0.0343, 0], ["Rh", "2a", 0, 0.2516, 0.4927], ["Ta", "2a", 0, 0.5534, 0.0035], ["Ta", "2a", 0, 0.7679, 0.4921], ["Te", "2a", 0, 0.0652, 0.3987], ["Te", "2a", 0, 0.1762, 0.8505], ["Te", "2a", 0, 0.3507, 0.1064], ["Te", "2a", 0, 0.3916, 0.645], ["Te", "2a", 0, 0.5655, 0.3915], ["Te", "2a", 0, 0.693, 0.856], ["Te", "2a", 0, 0.848, 0.0935], ["Te", "2a", 0, 0.9108, 0.6369]], "relaxed_in": "r²SCAN+rVV10", "starting_structure": "a calculated one from the Materials Project"}, "ground_state": {"method": "r²SCAN+rVV10", "program": "dft", "energy_above_hull_meV_per_atom": 0, "magnetic_order": "none"}, "notes_on_the_results": {"notes": ["By Löwdin's projections, Ta1's d orbitals hold 4.03 electrons, and dxy + dx²−y² − (dxz + dyz)/2 − dz² is −0.22, with z along the axis of Vzz; Ta2's d orbitals hold 4.02 electrons, and dxy + dx²−y² − (dxz + dyz)/2 − dz² is −0.22, with z along the axis of Vzz. These counts move charge from anions to cations, so they compare only between sites with like neighbours, and to about 0.03 electron. A positive imbalance makes Vzz more positive, but uneven p orbitals, which aren't counted, often outweigh it.", "At Rh1, Rh2, Te1, Te2, Te3, Te4, Te5, Te6, Te7 and Te8, a coarser mesh of k-points may change the gradient by up to a quarter, or by 0.04 × 10²¹ V/m² where it is small.", "Where the asymmetry is near 1, Vzz's sign and axis say little."]}, "run_times": {"this_property": ["r²SCAN+rVV10 single point with electric field gradients, 2 runs (24 atoms): 87 s (144 k-points) and 1.8 min (312 k-points) on 16 vCPUs (AMD EPYC).", "r²SCAN+rVV10 single point (24 atoms, 144 k-points): 2.1 min on 16 vCPUs (AMD EPYC).", "Together these used 86 vCPU-minutes."]}}